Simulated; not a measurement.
{"formula": "Al3.5B0.5C3", "space_group": "R-3m", "property": "random alloy", "of": {"alloy": "(Al1-xBx)4C3", "x": 0.125}, "method": {"name": "r²SCAN on a special quasirandom cell of 126 atoms, at 0 K and without the entropy of mixing; the gap is HSE06's without spin–orbit coupling, self-consistent on one k-point, plus what a dense mesh adds in the end members, and with degenerate band edges averaged", "program": "The DFT code, and icet 4.0 for the arrangement", "known_error": "In our tests on 150 semiconductors to which it gave 1 to 4 eV, HSE06 missed the measured gap by 0.3 eV on average, and was up to about 1 eV too narrow in ionic ones."}, "notes": ["The distances are means over each shared site's 3 or 4 nearest atoms.", "B is spread evenly over 2 kinds of site, though real atoms may prefer one.", "The formation energy is relative to fcc Al, α-rhombohedral B and graphite.", "Coordinates of k are in the reciprocal axes of the conventional cell."], "caution": "Some of these results are doubtful; see the notes after them.", "values": {"band_gap_eV": 2.16, "band_gap_with_spin_orbit_eV": 2.16, "gap_type": null, "bowing_at_this_x_eV": null, "end_members_gaps_in_this_structure_eV": {"Al4C3": 2.15, "B4C3": 1.73}, "mixing_energy_meV_per_atom": 46.0, "interaction_parameter_eV_per_shared_site": 0.736, "formation_energy_eV_per_atom": -0.113, "density_g_per_cm3": 2.92, "volume_Å3_per_atom": 11.02, "volume_above_vegards_law_percent": 2.9, "mean_nearest_neighbour_distances_Å": {"Al–C": 2.04, "B–C": 1.9}}, "structure": {"cell": {"a": 3.274, "c": 24.937}, "sites": [[{"Al": 0.875, "B": 0.125}, "6c", 0, 0, 0.1277], [{"Al": 0.875, "B": 0.125}, "6c", 0, 0, 0.2933], ["C", "3a", 0, 0, 0], ["C", "6c", 0, 0, 0.2186]], "relaxed_in": "r²SCAN", "starting_structure": "one between the relaxed Al4C3 and B4C3, both begun in the structure of Al4C3, which is a measured one from the Crystallography Open Database"}, "ground_state": {"method": "r²SCAN", "program": "dft", "energy_above_hull_meV_per_atom": 107}, "notes_on_the_results": {"notes": ["The conduction bottom has only 35% of its weight at zone-boundary point k = (0.5, 0, 0.5), unlike an end member's, so the gap counts as neither direct nor indirect. It may be narrower in a larger cell.", "The bowing has no value, since a band edge is unlike the end members'. Taken as they stand, the gaps would give −0.52 eV.", "Among measured and predicted phases the hull is of Al4C3 (R-3m) and Al3BC3 (P6_3cm), and lies 61 meV per atom below the end members in this structure, from which the mixing energy is taken.", "The structure is the supercell's average, in Al4C3's symmetry, and the atoms lie up to 0.86 Å from its sites. A learned potential took the relaxation's first steps, and DFT finished it."]}, "run_times": {"this_property": ["r²SCAN single point, 2 runs (7 atoms): 3 s (121 k-points, spin-polarised) and 3 s (578 k-points) on 4 vCPUs (AMD EPYC).", "r²SCAN relaxation (7 atoms, 121 k-points, 5 steps): 3 s on 4 vCPUs (AMD EPYC).", "r²SCAN single point with band energies, 2 runs (7 atoms, 121 k-points): 3 s (bands at 95 k-points) and 9 s (bands at 22 k-points) on 4 vCPUs.", "The learned potential PET-MAD, first guess at the structure, which DFT may not use (7 atoms): 14 s on 4 vCPUs (AMD EPYC).", "r²SCAN single point, 4 runs (7 atoms): from 4 s (242 k-points, spin-polarised) to 13 s (1,024 k-points) on 4 vCPUs, summing to 29 s.", "r²SCAN relaxation (7 atoms, 432 k-points, 11 steps): 12 s on 4 vCPUs (Intel Xeon).", "r²SCAN relaxation (126 atoms, 2×2×2 k-mesh, 5 steps): 50 s on 16 vCPUs (Intel Xeon).", "r²SCAN single point with band energies, 5 runs (7 atoms): from 4 s (242 k-points, bands at 19 k-points) to 7 s (242 k-points, bands at 20 k-points) on 4 vCPUs, summing to 30 s.", "r²SCAN single point with band energies (126 atoms, 1 k-point, bands at 8 k-points): 23 s on 16 vCPUs (Intel Xeon).", "The learned potential PET-MAD, relaxations of the shaken end members, with the choice of their supercell (126 atoms): 35 s on 4 vCPUs (Intel Xeon).", "HSE06 single point with band energies, 4 runs (7 atoms, bands at 5 k-points): from 4 s to 10 s (both of those: 18 k-points) on 16 vCPUs, summing to 34 s.", "icet and the learned potential PET-MAD, search for a special quasirandom structure, and its relaxation to start DFT from (126 atoms): 72 s on 4 vCPUs (Intel Xeon).", "r²SCAN+SOC single point with band energies, 2 runs (7 atoms, 18 k-points, bands at 5 k-points): 6 to 7 s each on 4 vCPUs (Intel Xeon).", "HSE06 single point with unfolded bands (126 atoms, 1 k-point, bands at 4 k-points): 13 min on 16 vCPUs (Intel Xeon).", "Together these used 4.3 vCPU-hours.", "Its runs, timed or not, include those on its pure end members."]}}